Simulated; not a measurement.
{"formula": "TiNiPdAu", "space_group": "I-4m2", "property": "relaxed structure and formation energy", "method": {"name": "r²SCAN", "program": "our DFT code", "known_error": "On alloys and other crystals with few anions or none in our tests, it missed measured formation enthalpies by 0.05 eV per atom and volumes by 1.5% on average. Its competing phases and elements may have used any of our builds. Put on one zero, their energies agreed within 0.13 meV per atom in nine of ten, but about one magnetic run in fifty ended in another state."}, "notes": ["A learned potential took the relaxation's first steps, and DFT finished it. No distortion of lower symmetry was looked for, except any that an order of spins or orbitals brings, so the crystal may be unstable against one.", "The values with spin–orbit coupling rest on a further run, with no atom moved. All the others leave it out. In our tests on six compounds, our DFT code and VASP differed by 0.01 eV per atom on average in the coupling's effect on the formation energy.", "The hull is built from a list of measured and predicted phases of these elements, in the same method. Most of those were relaxed by a learned potential and then loosely by DFT, which in a few left the potential's cell as it was.", "In our tests the cohesive energies of 22 transition metals missed by 0.4 eV per atom on average, and a compound carries its elements' errors in proportion.", "The states at the Fermi level are averaged over about 0.1 eV.", "Our list of phases has no other structure of this formula, so none was compared."], "structure": {"cell": {"a": 3.86, "c": 7.71}, "sites": [["Ti", "2a", 0, 0, 0], ["Ni", "2c", 0, 0.5, 0.25], ["Pd", "2d", 0, 0.5, 0.75], ["Au", "2b", 0, 0, 0.5]], "relaxed_in": "r²SCAN", "before_relaxation": {"source": "a calculated one from the Alexandria database", "space_group": "I-4m2", "cell": {"a": 3.899, "c": 7.791}, "sites": [["Ti", "2a", 0, 0, 0], ["Ni", "2c", 0, 0.5, 0.25], ["Pd", "2d", 0, 0.5, 0.75], ["Au", "2b", 0, 0, 0.5]]}}, "values": {"formation_energy_eV_per_atom": -0.455, "energy_above_hull_meV_per_atom": 54, "cohesive_energy_eV_per_atom": 4.67, "band_gap_eV": 0.0, "states_at_fermi_level_per_eV_per_atom": 0.37, "unenhanced_sommerfeld_coefficient_mJ_per_K2_per_mol_of_atoms": 0.88, "density_g_per_cm3": 11.85, "volume_Å3_per_atom": 14.36, "magnetic_order": "none", "formation_energy_with_spin_orbit_eV_per_atom": -0.474, "band_gap_with_spin_orbit_eV": 0.0, "states_at_fermi_level_with_spin_orbit_per_eV_per_atom": 0.38, "dimensions_of_bonding": 3, "is_polar": false, "nearest_neighbours_Å": {"Ni–Au": 2.73, "Ti–Ni": 2.73, "Ti–Pd": 2.73}, "neighbours": {"Ti": "4 Ni at 2.73 Å, 4 Pd at 2.73 Å and 4 Au at 2.73 Å [cuboctahedron]", "Ni": "4 Ti at 2.73 Å, 4 Au at 2.73 Å and 4 Pd at 2.73 Å [cuboctahedron]", "Pd": "4 Ti at 2.73 Å, 4 Au at 2.73 Å and 4 Ni at 2.73 Å [cuboctahedron]", "Au": "4 Ni at 2.73 Å, 4 Pd at 2.73 Å and 4 Ti at 2.73 Å [cuboctahedron]"}, "shortest_distances_of_other_pairs_Å": {"Ti–Ti": 3.86, "Ni–Ni": 3.86, "Pd–Pd": 3.86, "Au–Au": 3.86}, "lowest_mixture_of_other_formulas": [{"formula": "TiNi3", "space_group": "P6_3/mmc", "share_of_atoms": 0.333, "formation_energy_eV_per_atom": -0.465, "structure_is_from": "the Materials Project"}, {"formula": "Ti2Pd4Au3", "space_group": "C2/m", "share_of_atoms": 0.321, "formation_energy_eV_per_atom": -0.52, "structure_is_from": "Alexandria"}, {"formula": "TiPdAu", "space_group": "I4mm", "share_of_atoms": 0.214, "formation_energy_eV_per_atom": -0.63, "structure_is_from": "Alexandria"}, {"formula": "Ti2Pd3Au6", "space_group": "C2/m", "share_of_atoms": 0.131, "formation_energy_eV_per_atom": -0.395, "structure_is_by_analogy": true}], "energy_above_that_mixture_meV_per_atom": 54}, "notes_on_the_results": {"notes": ["The formation energy is relative to ω-Ti (lower in r²SCAN than its usual form), ferromagnetic fcc Ni, fcc Pd (ferromagnetic in r²SCAN, unlike the real metal; the moments lower that metal by about 10 meV per Pd atom) and fcc Au.", "No lower state came from starting with parallel or opposed spins."]}, "run_times": {"relaxation_and_ground_state": ["The learned potential PET-OMat, first guess at the structure, which DFT may not use (4 atoms): 7 s on 4 vCPUs (AMD EPYC).", "Our DFT code, r²SCAN single point, 8 runs: from 5 s (4 atoms, 600 k-points, light settings) to 33 s (8 atoms, 300 k-points, spin-polarised, light settings) on 4 vCPUs (AMD EPYC), summing to 1.9 min.", "Our DFT code, r²SCAN relaxation (4 atoms, 800 k-points, 5 steps): 13 s on 4 vCPUs (AMD EPYC).", "Our DFT code, r²SCAN relaxation (4 atoms, 3,456 k-points, 4 steps): 13 s on 16 vCPUs (AMD EPYC).", "Our DFT code, r²SCAN single point with band energies (4 atoms, 800 k-points, bands at 301 k-points): 20 s on 4 vCPUs (AMD EPYC).", "Our DFT code, r²SCAN single point with density of states (4 atoms, 15×15×15 k-mesh): 20 s on 4 vCPUs (AMD EPYC).", "Our DFT code, r²SCAN+SOC single point with density of states (4 atoms, 15×15×15 k-mesh): 29 s on 16 vCPUs (AMD EPYC).", "Together these used 23 vCPU-minutes."]}}